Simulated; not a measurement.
{"step": "Ta(CH3)3Cl2* → Ta(CH3)2Cl2* + CH3*", "covered_by": "Cl*, 10 in the cell, or 7.2 a nm²", "face": "Al₃Ta(110)", "about": "Part of a network of reactions for the thermal atomic layer deposition of Al3Ta on itself. The slab was cut from the crystal at rev-vdW-DF2's lattice (a = 3.846, c = 8.550 Å), and is 8.1 Å thick, with its lowest 57% of atoms held and Al outermost. In rev-vdW-DF2 it had the lowest surface energy of 23 endings of 9 low-index faces that aren't polar, each in its smallest cell, at chemical potentials midway between those of the film's equilibria with its two neighbouring solids. In rev-vdW-DF2's tests of this slab with Cl, CO and an adatom, a finer k-mesh than the energies' moved an energy of adsorption by up to 0.01 eV (0.7%), a wider cell (where the site was the same) by 0.01 eV (0.6%), and more held layers by 0.04 eV (2.3%), where the percentages are of those energies' mean size.", "method": "Plane-wave PAW DFT in our DFT code. rev-vdW-DF2 made the structures and vibrations, from starts that learned potentials proposed, and r²SCAN+rVV10, optB88-vdW and RPBE are single points on those structures. optB88-vdW is close kin to rev-vdW-DF2, so their agreement shows little. RPBE has no dispersion, so it binds large fragments too weakly, to the slab and to each other. A star marks what is adsorbed. Energies are electronic, with no zero-point energy unless they say so. PET-MAD ran with D3 dispersion. The slab is Al66Ta18, with its lowest 48 atoms held, in a cell of 1.40 nm² by 30 Å, with a dipole correction. Its k-mesh is 2×2 shifted for structures and 3×3 for energies, which are extrapolated from a Gaussian smearing of 0.2 eV. Each energy had a search for lower electronic states. rev-vdW-DF2's also tested for a magnet, and the other methods have spin only where it found one. In a bond or a structure the slab's atoms are marked (s) and the layer's (l), and z is from the slab's highest atom under the layer alone. Atoms count as bonded within 1.22 times the sum of their covalent radii plus 0.1 Å, and hollows of different stacking aren't told apart. Wavenumbers are with the slab held still, so by the reduced mass the stretch of a bond to one of its atoms is too low, by up to about half where that atom is much the lighter. The layer is held still too, so the stretch of a heavy atom's bond to one of its light atoms can be several times too low. The layer's copies are spectators, and whatever the equation names is added to them. Every structure has that same count, which stay whole on the slab but are arranged anew, and its energy is taken against the layer alone, as its own search arranged it, which needn't be the lowest way. What is added can squeeze the spectators into the rest of a small cell, which can cost more than on a wide face at this coverage. Only a metal atom that is added, bare or in a complex, may bond to spectators, and not if one of its ligands is their like. Any other bond to one counts as another species, and so as another step. Whether such a layer would form, or last at a process's temperature, isn't tested here. Each reactant and product is at its lowest found, in a cell of its own with the whole layer. But Ta(CH3)3Cl2* was sought by landing the free molecule, so a lower form may lie behind a barrier. A path may pass through such a form, and the values still count from the given one.", "the_layer_alone_in_rev-vdW-DF2": {"copies_by_their_bonds": {"Cl to 2 Al": 8, "Cl to 1 Al": 1, "Cl to 2 Al and 1 Ta": 1}, "it_rebuilds_the_face": "It moves atoms of the slab by up to about 1.4 Å."}, "search": "The learned potential PET-MAD began 36 scans and 80 guesses with the bonds half made, tried tops in 304 further arrangements of the spectators, and refined the lowest.", "known_errors": ["Against 15 barriers of small molecules on Ru, Rh, Ir and NiAl, derived from measurements (three are those of functionals that match molecular beams, one of them RPBE), the mean absolute error was 0.41 eV (46% of the mean size) in rev-vdW-DF2, 0.50 (55%) in r²SCAN+rVV10, 0.35 (39%) in optB88-vdW and 0.16 (18%) in RPBE. On average rev-vdW-DF2 put the 7 from the gas 0.56 eV (77%) too low, the 5 splittings on the surface 0.29 eV (31%) too low and the 3 recombinations 0.28 eV (22%) too high. In rev-vdW-DF2, 29 differences between them of over 0.2 eV (0.87 on average) were 58% off, and 86% had the right sign. So rev-vdW-DF2 missed our pass mark (0.2 eV and 25%, with differences under 50% off and 85% right in sign). RPBE met it. Trends between faces are barely tested. No measured case had a halogen, a precursor or a large ligand, or was on Mo or a silicide.", "In all 26 whole reactions that were checked against tabulated enthalpies (of metal halides, carbonyls and RuO₄), all four methods put the way from the gaseous precursor to the film too far uphill, by a mean 1.6 to 1.9 eV a molecule (47% to 57% of the mean size). Their spread doesn't show this error, and how it's shared among the steps is unknown.", "That check is of clean faces. Among spectators only two values were checked, water's binding among O on Ru and CO's barrier to burning among O on Rh (with 0.44 of a layer, against the measured 0.5), and the mean absolute error was 0.18 eV (20% of the mean size) in rev-vdW-DF2, 0.33 (37%) in r²SCAN+rVV10, 0.18 (21%) in optB88-vdW and 0.27 (30%) in RPBE. These are too few for a pass.", "A lower arrangement may exist. A fragment that is no step's reactant has seldom had such a start.", "Of 161 random states and tops on covered faces, a search twice as long from another seed found one lower by over 0.1 eV for 29 (18%), by 1.12 eV at most, and only a higher one for 25. It found one for 1 of the 2 that had none.", "In 14 random cases with no spin in the narrower cells, VASP's r²SCAN+rVV10 gave the saddles' heights over their two ends within 0.008 eV of this program's on average (1.0% of their mean size), and 0.04 eV at worst."], "outcome": "Its barrier is unknown, which doesn't show that the step is slow. At the top that was found, a spectator had reacted or been pushed off, or an atom of the slab had left its site. That may mean that the layer leaves it no room or reacts with it, or only that the search failed.", "notes_on_the_results": {"doubts": ["Ta(CH3)3Cl2*, with the layer, moves an atom of the slab by about 1.78 Å, so it doesn't simply lie on the face as that was cut."]}, "run_times": ["a search for a fragment's layers with the learned potential PET-MAD (108 atoms): 2,797 s on 16 vCPUs (AMD EPYC).", "anneals by molecular dynamics, and relaxations with a learned potential, and not DFT (94 atoms): 126 s on one shared H100.", "relaxations with a learned potential, and not DFT (94 atoms): 1 s on one shared H100.", "rev-vdW-DF2 relaxation of a slab in our DFT code, 4 runs (94 atoms): 97 to 140 s each on 16 vCPUs (AMD EPYC).", "rev-vdW-DF2 single point on a slab in our DFT code, with a search for lower electronic states, 3 runs (94 atoms): 40 to 300 s each on 16 vCPUs (AMD EPYC).", "a search for a fragment's poses with the learned potential PET-MAD (99 atoms): 643 s on 16 vCPUs (AMD EPYC).", "a search for a step's saddles with the learned potential PET-MAD, 2 runs (99 to 109 atoms): 2,497 to 6,124 s each on 16 vCPUs (AMD EPYC).", "a search for a fragment's poses among spectators with the learned potential PET-MAD (109 atoms): 783 s on 16 vCPUs (AMD EPYC).", "rev-vdW-DF2 search for a saddle and its ends in our DFT code, with the learned potential PET-MAD choosing the steps (109 atoms): 2,509 s on 16 vCPUs (Intel Xeon).", "r²SCAN+rVV10 single point on a slab in our DFT code, with a search for lower electronic states (94 atoms): 169 s on 16 vCPUs (AMD EPYC).", "optB88-vdW single point on a slab in our DFT code, with a search for lower electronic states (94 atoms): 52 s on 16 vCPUs (AMD EPYC).", "RPBE single point on a slab in our DFT code, with a search for lower electronic states (94 atoms): 108 s on 16 vCPUs (Intel Xeon).", "rev-vdW-DF2 single point on a slab in our DFT code, with a search for lower electronic states (109 atoms): 377 s on 32 vCPUs (Intel Xeon).", "r²SCAN+rVV10 single point on a slab in our DFT code, with a search for lower electronic states (109 atoms): 631 s on 32 vCPUs (Intel Xeon).", "optB88-vdW single point on a slab in our DFT code, with a search for lower electronic states (109 atoms): 287 s on 32 vCPUs (Intel Xeon).", "RPBE single point on a slab in our DFT code, with a search for lower electronic states (109 atoms): 165 s on 32 vCPUs (Intel Xeon).", "rev-vdW-DF2 force constants of an adsorbate by finite differences in our DFT code, 3 runs (109 atoms): 1,362 to 1,920 s each on 16 vCPUs (Intel Xeon)."]}